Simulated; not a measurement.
{"formula": "Cu11Mg4O15", "space_group": "Pm", "property": "band gap and magnetic moments under pressure", "method": {"name": "r²SCAN, from cells of slightly less and more volume with the shape and atoms relaxed, at 0 K", "program": "dft", "known_error": "In our tests of r²SCAN on nine mostly stiff crystals without moments, the gap's dE/d ln V was on average 1.0 eV from the measured one and its dE/dP 7 meV per GPa, though a soft crystal's error per GPa can be many times that, and those tests say nothing of a magnet's slopes."}, "notes": ["The remaining notes are on the crystal's structure and ground state.", "r²SCAN can choose the wrong magnetic order, or give one to a crystal that really has none."], "caution": "The crystal's structure or ground state is in some doubt; see the notes after the results.", "structure": {"cell": {"a": 9.413, "b": 3.981, "c": 16.007, "beta": 91.66}, "sites": [["Cu", "1a", 0, 0, 0], ["Cu", "1a", 0.0023, 0, 0.6039], ["Cu", "1a", 0.0082, 0, 0.2001], ["Cu", "1a", 0.0134, 0, 0.8001], ["Cu", "1a", 0.32, 0, 0.4082], ["Cu", "1a", 0.3266, 0, 0.0087], ["Cu", "1a", 0.33, 0, 0.6044], ["Cu", "1a", 0.3328, 0, 0.2077], ["Cu", "1a", 0.3382, 0, 0.8069], ["Cu", "1a", 0.6646, 0, 0.3627], ["Cu", "1a", 0.6706, 0, 0.9617], ["Cu", "1a", 0.994, 0, 0.4007], ["Cu", "1b", 0.4953, 0.5, 0.4744], ["Cu", "1b", 0.5017, 0.5, 0.0748], ["Cu", "1b", 0.5047, 0.5, 0.6724], ["Cu", "1b", 0.5064, 0.5, 0.2737], ["Cu", "1b", 0.5117, 0.5, 0.8732], ["Cu", "1b", 0.8233, 0.5, 0.4689], ["Cu", "1b", 0.8301, 0.5, 0.0691], ["Cu", "1b", 0.832, 0.5, 0.6699], ["Cu", "1b", 0.835, 0.5, 0.2685], ["Cu", "1b", 0.841, 0.5, 0.8686], ["Mg", "1a", 0.6612, 0, 0.5625], ["Mg", "1a", 0.6685, 0, 0.1624], ["Mg", "1a", 0.6749, 0, 0.7618], ["Mg", "1b", 0.1606, 0.5, 0.5136], ["Mg", "1b", 0.1641, 0.5, 0.3135], ["Mg", "1b", 0.1673, 0.5, 0.1131], ["Mg", "1b", 0.1705, 0.5, 0.9134], ["Mg", "1b", 0.1721, 0.5, 0.7129], ["O", "1a", 0.1591, 0, 0.333], ["O", "1a", 0.162, 0, 0.5332], ["O", "1a", 0.1662, 0, 0.9332], ["O", "1a", 0.1715, 0, 0.1323], ["O", "1a", 0.1767, 0, 0.7321], ["O", "1a", 0.4962, 0, 0.4708], ["O", "1a", 0.5019, 0, 0.0723], ["O", "1a", 0.5147, 0, 0.6627], ["O", "1a", 0.5227, 0, 0.2636], ["O", "1a", 0.5264, 0, 0.8631], ["O", "1a", 0.8109, 0, 0.4558], ["O", "1a", 0.8168, 0, 0.0547], ["O", "1a", 0.821, 0, 0.6577], ["O", "1a", 0.8308, 0, 0.2539], ["O", "1a", 0.8359, 0, 0.854], ["O", "1b", 0.0049, 0.5, 0.4139], ["O", "1b", 0.0112, 0.5, 0.0134], ["O", "1b", 0.013, 0.5, 0.6149], ["O", "1b", 0.0155, 0.5, 0.2119], ["O", "1b", 0.0216, 0.5, 0.8123], ["O", "1b", 0.3114, 0.5, 0.4177], ["O", "1b", 0.3183, 0.5, 0.0177], ["O", "1b", 0.3198, 0.5, 0.6166], ["O", "1b", 0.3209, 0.5, 0.22], ["O", "1b", 0.3272, 0.5, 0.8188], ["O", "1b", 0.6659, 0.5, 0.5418], ["O", "1b", 0.6723, 0.5, 0.142], ["O", "1b", 0.6727, 0.5, 0.742], ["O", "1b", 0.6756, 0.5, 0.342], ["O", "1b", 0.6806, 0.5, 0.9412]], "relaxed_in": "r²SCAN", "starting_structure": "a calculated one from the Materials Project"}, "values": {"gap_slope_with_pressure_meV_per_GPa": -13.6, "gap_slope_with_log_volume_eV": 1.32, "least_direct_gap_slope_with_log_volume_eV": 1.7, "log_moment_slope_with_log_volume": 0.15, "hydrostatic_bulk_modulus_GPa": 96.6}, "ground_state": {"method": "r²SCAN", "program": "dft", "energy_above_hull_meV_per_atom": 51, "band_gap_eV": 0.58, "magnetic_order": "antiferromagnetic"}, "notes_on_the_results": {"notes": ["With 2% less and more volume (steps of 0.02 in ln V), and the shape and atoms relaxed, in the same magnetic order, the pressure changes by +2.05 and −1.82 GPa, which is a bulk modulus of 96.6 GPa. Each 1% of volume changes a by 0.40%, b by 0.04% and c by 0.57%, and the angles too.", "The r²SCAN gap changes by −27 meV when squeezed and by +26 meV when stretched, so dE/d ln V is 1.32 eV and dE/dP is −13.6 meV per GPa.", "The least direct gap changes by −35 meV when squeezed and by +33 meV when stretched, so its dE/d ln V is 1.70 eV and its dE/dP is −17.6 meV per GPa.", "The integral of the spin density's size, which is 0.29 μB per atom, changes by −0.28% when squeezed and by +0.30% when stretched, so d ln m/d ln V is 0.15.", "The remaining notes are on the crystal's structure and ground state.", "The crystal's relaxation began in space group Pmm2 with 60 atoms in the primitive cell, and didn't keep that symmetry.", "Without a U, the gap in r²SCAN of a compound with moments on an open d shell can be several times too narrow."]}, "run_times": {"this_property": ["r²SCAN relaxation in a fixed cell, 8 runs (120 atoms, 36 k-points, spin-polarised): from 16 min (2 steps) to 45 min (5 steps) on 16 vCPUs (Intel Xeon), summing to 3.6 h.", "r²SCAN relaxation in a fixed cell (120 atoms, 36 k-points, spin-polarised, 3 steps): 11 min on 32 vCPUs (Intel Xeon).", "r²SCAN single point with band energies, 3 runs (120 atoms, 36 k-points, bands at 52 k-points, spin-polarised): 25 to 35 min each on 16 vCPUs (Intel Xeon), summing to 90 min.", "Together these used 87 vCPU-hours."]}}